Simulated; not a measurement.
{"property": "formation energy and charge levels of a defect in a 2D semiconductor or insulator", "host": "monolayer PtS₂ (1T)", "formula": "PtS2", "defect": "an interstitial of O inside the layer", "symbol": "O_i", "series": ["Interstitials in monolayer PtS₂, with what is put in changing", "Monolayers with O as an interstitial, with the host changing"], "method": "Plane-wave PAW DFT in our DFT code, on a free-standing monolayer that repeats only in its plane, with no symmetry and no vibrations. r²SCAN+rVV10 made 105 rough relaxations in a cell of 36 sites at one k-point, from different sites, remade bonds, random moves and net spins, and from the lowest neutral shapes among 120 relaxations in a learned potential. The search had no starts from the learned potential PET-MAD. In 3,051 other cases its starts gave a neutral form over 0.1 eV (4% of a typical gap) below the other first starts' in 1.0%, and such a form of another defect in 2.4%. That test covered only neutral states. r²SCAN+rVV10 relaxed the lowest few at each charge in the main cell of 75 sites at Γ, and HSE06, which has no dispersion here, relaxed the lowest few of those, and each charge's shape at the next. r²SCAN+rVV10 also tried HSE06's lowest. rev-vdW-DF2 relaxed only r²SCAN+rVV10's lowest, or failing that HSE06's. Each of these three functionals has its own lattice, which is held. Forces were brought under 0.025 eV/Å. The charges from −2 to +2 were tried. The screened hybrid is a single point on HSE06's structure. It is r²SCAN with a share of exact exchange that follows the sheet's calculated screening, from 7% at short range to 100% at long range. Spin–orbit coupling is only in the values that name it, which are single points with any moment along the normal. Each listed charge's lowest state in the main cell was tested by our DFT code's search for lower electronic states. A charged cell is corrected to a lone defect by our own form of the dielectric-slab correction (after Komsa and others, Phys. Rev. X 4, 031044), with r²SCAN+rVV10's static polarisabilities and the far atoms' potentials.", "lab_check_and_known_error": "This kind missed its lab check for levels, sites and ionisation energies, and passed it for the type of doping. The levels were measured by tunnelling in Mo and W dichalcogenides on substrates, while these sheets are free, and are themselves uncertain by 0.1 to 0.35 eV. With spin–orbit shifts added, HSE06's one-electron levels missed 21 measured depths by 0.30 eV on average (14% of the gap, against a mark of 10%), mostly by being shallower, and ordered 87% of clearly different pairs rightly. Its charge transition levels missed 12 by 0.29 eV (15%), the screened hybrid's by 0.27 (14%), and both ordered only 55% rightly. HSE06 had the measured type of doping in 24 of 26 cases, and the site, shape or spin in 10 of 14, some of them measured on thicker crystals, and two hosts' ionisation energies missed by 3% on average. Before doubtful measurements were set aside those were 25 of 29, 10 of 15 and, for three hosts, 6%. No formation energy was checked against a measurement. In r²SCAN+rVV10, and mostly in Mo and W dichalcogenides, a cell about twice as large moved formation energies and levels by 0.02 eV on average (under 1% of the mean energy or gap), though a shallow carrier's can move by 0.2. In that functional VASP repeated 49 formation energies to 0.02 eV on average (0.7% of their mean size), and 99 levels to under 0.01 eV (0.3% of the gap). In 59 cases from across this kind, a search with three times the starts found an HSE06 state that was over 0.1 eV lower (4% of a typical gap) at 10 of 195 charges, by up to 0.85 eV, though at none in a Mo or W dichalcogenide.", "definitions": "A defect counts as named while its guests stay near their sites and no other atom leaves its own by most of a bond. Other defects of the same atoms, such as swaps, weren't searched in full. Charge transition levels are thermodynamic, between the lowest shapes and spins found at each charge, and include the weakly screened energy of charging a sheet in vacuum. Of the band gaps, only the screened hybrid's and G₀W₀'s have that energy too, so a level just beyond another method's edge (a negative depth) can be inside a free sheet's gap. The screened hybrid's depths can be a few tenths of an eV too large, as its gap is mostly wider than G₀W₀'s and lacks spin–orbit coupling. A substrate or a dielectric would narrow the gap, and make donors and acceptors shallower. A carrier spreads over the cell if its mean weight on the outer half of the atoms is over 60% of that on all. A charge that is only such a carrier isn't counted, and a method that doesn't hold a charge has no value for its levels. A defect that is positive at mid-gap acts as a donor, and one that is negative as an acceptor, while a neutral one may still be a deep trap. There two charges are given where a level lies within 0.1 eV, and a neutral defect's spread carrier counts as given up. The screening length is 2π times the in-plane polarisability. One-electron levels are Kohn–Sham eigenvalues above that method's valence band, aligned by the far atoms with no charge correction. They're among the ten bands on either side of the last filled one, less those that spread over the cell. Without spin or spin–orbit coupling each holds two electrons. HSE06's solid reservoirs have r²SCAN+rVV10's cells, which are scaled to its own minimum unless they hold layers, chains or molecules. In a limit that is rich in one of the host's elements, the monolayer sets the other's, and no further compound is considered. A method in which the monolayer is unstable against its elements has no such limits. Heights count from the bent sheet, and nearest atoms are in Å from the defect's middle, with z along the normal. Moments are Hirshfeld's. A small v is a vacancy.", "notes": ["HSE06 suits metals poorly, so its formation energies that rest on metallic Pt are less sure, though the levels don't rest on that. In HSE06, r²SCAN+rVV10 and rev-vdW-DF2 that metal has a cohesion of about 4.9, 6.1 and 5.9 eV an atom.", "In HSE06 and r²SCAN+rVV10 neutral O_i is metastable, since the same atoms are lower as another defect, which is described at the end. No barrier between them was calculated, and no other neutral value is of that form.", "At the charge +2 the atoms ended in HSE06 as another defect than when neutral, or didn't settle, so the levels and the stable charges leave it out.", "At the charge 0 the atoms ended as another defect than HSE06's, or didn't settle, in rev-vdW-DF2, so those values are left out.", "At the charge -1 the atoms ended as another defect than HSE06's, or didn't settle, in rev-vdW-DF2, so those values are left out.", "In HSE06 the level to the charge -2 lies well inside the conduction band, and isn't listed."], "host_values": {"lattice_constants_Å": {"HSE06": [3.525], "r²SCAN+rVV10": [3.524], "rev-vdW-DF2": [3.551]}, "bonds_in_HSE06_Å": {"Pt–S": [2.38]}, "band_gap_eV": {"HSE06": 2.69, "screened hybrid": 3.16, "r²SCAN+rVV10": 2.06, "rev-vdW-DF2": 1.76, "r²SCAN+rVV10 with spin–orbit coupling": 2.02, "G₀W₀ from r²SCAN, on HSE06's structure": 3.03}, "valence_band_from_the_vacuum_eV": {"HSE06": -7.02, "screened hybrid": -7.26, "r²SCAN+rVV10": -6.68, "rev-vdW-DF2": -6.56, "r²SCAN+rVV10 with spin–orbit coupling": -6.6}, "static_screening_length_in_r²SCAN+rVV10_Å": 37.1, "carriers_trapped_by_the_perfect_sheet": {"about": "In the same cells and methods, the sheet with no defect was searched for a pair of holes or of electrons that traps itself, from joined atoms and broken bonds, and in HSE06 for a single carrier, from a few distortions. A positive depth means that they are lower trapped than in the band, and a negative one that the state is metastable. No barrier to trapping was calculated, and none of this was checked against a measurement.", "states": [{"carriers": "an electron", "structure_in_HSE06": "No bond is made or broken. The largest moment is 0.37 μB, on Pt.", "transition": "(0/-1)", "below_the_conduction_band_eV": {"HSE06": -0.29, "screened hybrid": 0.0}}, {"carriers": "a hole", "structure_in_HSE06": "No bond is made or broken. The largest moment is 0.27 μB, on S.", "transition": "(+1/0)", "above_the_valence_band_eV": {"HSE06": -0.38}}]}, "formation_energy_eV_per_formula_unit": {"HSE06": -1.43, "r²SCAN+rVV10": -1.1, "rev-vdW-DF2": -0.99}}, "formation_energy_when_neutral_eV": {"caution": "Some of these results are doubtful; see the notes after them.", "from O₂ gas": {"HSE06": 3.7, "r²SCAN+rVV10": 3.25}, "notes_on_the_results": {"caution": ["At the charge 0 the same atoms were 4.4 eV lower as another defect, in HSE06, which isn't counted."]}}, "energy_released_as_the_free_neutral_atom_joins_the_sheet_eV": {"HSE06": -0.98, "r²SCAN+rVV10": -0.42}, "charge_with_the_Fermi_level_at_mid_gap": {"HSE06": "0", "screened hybrid": "0", "r²SCAN+rVV10": "0"}, "charges_stable_within_the_gap": {"HSE06": [1, 0, -1], "screened hybrid": [1, 0, -1]}, "charge_transition_levels": [{"transition": "(+1/0)", "caution": "Some of these results are doubtful; see the notes after them.", "from_the_vacuum_eV": {"HSE06": -6.19, "screened hybrid": -6.2, "r²SCAN+rVV10": -6.2, "r²SCAN+rVV10 with spin–orbit coupling": -6.2}, "above_the_valence_band_eV": {"HSE06": 0.83, "screened hybrid": 1.07, "r²SCAN+rVV10": 0.48, "r²SCAN+rVV10 with spin–orbit coupling": 0.4}, "below_the_conduction_band_eV": {"HSE06": 1.86, "screened hybrid": 2.09, "r²SCAN+rVV10": 1.58, "r²SCAN+rVV10 with spin–orbit coupling": 1.61}, "notes_on_the_results": {"caution": ["At the charge +1 the same atoms were 1.7 eV lower as another defect, in HSE06, which isn't counted. At the charge 0 the same atoms were 4.4 eV lower as another defect, in HSE06, which isn't counted."]}}, {"transition": "(0/-1)", "caution": "Some of these results are doubtful; see the notes after them.", "from_the_vacuum_eV": {"HSE06": -4.86, "screened hybrid": -4.93, "r²SCAN+rVV10": -4.92, "r²SCAN+rVV10 with spin–orbit coupling": -4.94}, "above_the_valence_band_eV": {"HSE06": 2.16, "screened hybrid": 2.33, "r²SCAN+rVV10": 1.76, "r²SCAN+rVV10 with spin–orbit coupling": 1.66}, "below_the_conduction_band_eV": {"HSE06": 0.53, "screened hybrid": 0.83, "r²SCAN+rVV10": 0.31, "r²SCAN+rVV10 with spin–orbit coupling": 0.36}, "notes_on_the_results": {"caution": ["At the charge 0 the same atoms were 4.4 eV lower as another defect, in HSE06, which isn't counted. At the charge -1 the same atoms were 3.5 eV lower as another defect, in HSE06, which isn't counted."]}}], "agreement_of_the_methods": "HSE06 and r²SCAN+rVV10 agree on the sign of the formation energy from the elements, and span 0.45 eV, or 12% of the largest. HSE06, screened hybrid and r²SCAN+rVV10 agree on its charge at mid-gap. From the vacuum, the 3 functionals' (+1/0) levels span 0.01 eV, or 0% of HSE06's gap. From the vacuum, the 3 functionals' (0/-1) levels span 0.07 eV, or 3% of HSE06's gap.", "states": [{"charge": 1, "method": "HSE06", "net_spin_μB": 1, "structure": "One Pt lies 1.52 Å along the normal and 0.29 Å sideways from a site of Pt, with 3 S at 2.23, 2.25 and 2.28 Å. From it, that site's other neighbours are 3 S at 3.28, 3.61 and 3.88 Å. One O lies 1.19 Å along the normal and 0.49 Å sideways from a site of Pt, with 2 S at 1.69 Å. Around a taken site of Pt, S–S has closed from 3.53 to 3.06 Å.", "largest_moments_μB": ["S 0.68", "Pt 0.08", "Pt 0.06"], "Bader_charges_e": ["Pt +0.32", "O -1.08"], "one_electron_levels_in_the_gap_eV": {"HSE06": ["0.30: up, filled, 66% on S, 33% on Pt", "1.96: up, empty, 50% on S, 49% on Pt", "2.32: up, empty, 60% on S, 36% on Pt", "0.24: down, filled, 68% on S, 31% on Pt", "1.46: down, empty, 78% on S, 19% on Pt", "1.99: down, empty, 52% on S, 48% on Pt", "2.33: down, empty, 60% on S, 36% on Pt"], "r²SCAN+rVV10 with spin–orbit coupling": ["0.06 (×2): filled", "0.19: filled", "0.28: filled", "0.77: empty", "1.19 (×2): empty", "1.62 (×2): empty"]}, "charge_correction_eV": 0.79, "nearest_atoms": ["Pt 0.15 0.13 -1.55", "O -0.30 0.03 1.15", "S -1.69 -0.91 1.38", "S -0.13 1.72 1.31", "S 2.28 0.80 -1.46", "S 0.20 -2.12 -1.38", "S -2.00 0.88 -1.58", "S 2.25 -1.33 1.36", "Pt -1.55 -3.02 0.03", "Pt -3.44 -0.11 -0.01", "Pt -1.69 2.81 -0.12", "Pt 1.87 2.72 -0.02", "Pt 1.97 -3.14 -0.03", "Pt 3.77 -0.22 0.03", "S 0.15 3.79 -1.28"], "next_states_found": [{"higher_by_eV": {"HSE06": 0.03}, "net_spin_μB": 1, "structure": "One Pt lies 1.32 Å along the normal and 0.66 Å sideways from a site of Pt, with 4 S at 2.25 (×2), 2.27 and 2.56 Å and 2 Pt at 3.24 and 3.26 Å. From it, that site's other neighbours are 2 S at 3.84 and 4.05 Å. One O lies 0.79 Å along the normal and 0.99 Å sideways from a site of Pt, with 2 S at 1.66 and 1.73 Å. Around a taken site of Pt, S–S has closed from 3.19 to 2.80 Å. The sheet bends by 0.3 Å across the cell."}]}, {"charge": 0, "method": "HSE06", "net_spin_μB": 0, "structure": "One Pt lies 1.51 Å along the normal and 0.31 Å sideways from a site of Pt, with 3 S at 2.22, 2.26 and 2.28 Å. From it, that site's other neighbours are 3 S at 3.26, 3.61 and 3.93 Å. One O lies 1.18 Å along the normal and 0.50 Å sideways from a site of Pt, with 2 S at 1.69 Å. Around a taken site of Pt, S–S has closed from 3.53 to 3.06 Å.", "Bader_charges_e": ["Pt +0.29", "O -1.07"], "one_electron_levels_in_the_gap_eV": {"HSE06": ["0.09: filled, 70% on S, 29% on Pt", "0.14: filled, 72% on S, 27% on Pt", "0.30: filled, 68% on S, 31% on Pt", "0.98: filled, 79% on S, 19% on Pt", "2.10: empty, 51% on S, 48% on Pt", "2.37: empty, 60% on S, 37% on Pt"], "r²SCAN+rVV10 with spin–orbit coupling": ["0.08 (×2): filled", "0.20 (×2): filled", "0.31 (×2): filled", "0.83 (×2): filled", "1.36 (×2): empty", "1.68 (×2): empty"]}, "nearest_atoms": ["Pt 0.16 0.14 -1.54", "O -0.31 0.02 1.15", "S -1.70 -0.92 1.37", "S -0.12 1.70 1.30", "S 2.28 0.79 -1.47", "S 0.21 -2.11 -1.36", "S -2.00 0.87 -1.56", "S 2.33 -1.35 1.38", "Pt -1.54 -3.02 0.03", "Pt -3.44 -0.12 0.00", "Pt -1.68 2.80 -0.11", "Pt 1.88 2.70 -0.03", "Pt 1.97 -3.13 -0.06", "S 0.15 3.78 -1.27", "Pt 3.82 -0.22 -0.01", "S -3.46 1.93 1.17"]}, {"charge": -1, "method": "HSE06", "net_spin_μB": 1, "structure": "One Pt lies 1.68 Å along the normal and 0.17 Å sideways from a site of Pt, with 3 S at 2.24, 2.28 and 2.30 Å. From it, that site's other neighbours are 3 S at 3.46, 3.62 and 4.01 Å. One O lies 1.07 Å along the normal and 0.48 Å sideways from a site of Pt, with 2 S at 1.69 Å. Around a taken site of Pt, S–S has closed from 3.53 to 3.03 Å.", "largest_moments_μB": ["Pt 0.44", "S 0.18", "S 0.09"], "Bader_charges_e": ["Pt +0.17", "O -1.07"], "one_electron_levels_in_the_gap_eV": {"HSE06": ["0.05: up, filled, 78% on S, 22% on Pt", "0.13: up, filled, 51% on Pt, 39% on S, 10% on O", "0.29: up, filled, 60% on S, 38% on Pt", "0.37: up, filled, 58% on S, 42% on Pt", "0.74: up, filled, 66% on S, 32% on Pt", "1.21: up, filled, 69% on S, 30% on Pt", "1.42: up, filled, 56% on S, 43% on Pt", "2.48: up, empty, 59% on S, 38% on Pt", "0.06: down, filled, 78% on S, 22% on Pt", "0.21: down, filled, 58% on Pt, 33% on S, 9% on O", "0.36: down, filled, 56% on S, 42% on Pt", "0.52: down, filled, 54% on S, 45% on Pt", "0.84: down, filled, 68% on S, 30% on Pt", "1.26: down, filled, 68% on S, 30% on Pt", "2.46: down, empty, 57% on S, 41% on Pt", "2.53: down, empty, 56% on S, 43% on Pt"], "r²SCAN+rVV10 with spin–orbit coupling": ["0.08 (×2): filled", "0.27 (×2): filled", "0.46 (×2): filled", "0.65: filled", "0.73: filled", "1.03: filled", "1.07: filled", "1.19: filled", "1.63: empty", "1.79 (×2): empty"]}, "charge_correction_eV": 0.84, "nearest_atoms": ["Pt 0.13 0.04 -1.72", "O -0.28 0.09 1.03", "S -1.65 -0.86 1.30", "S -0.11 1.75 1.28", "S 2.18 0.89 -1.45", "S 0.22 -2.20 -1.36", "S -1.95 1.01 -1.59", "S 2.29 -1.33 1.37", "Pt -1.68 2.87 -0.09", "Pt -3.40 -0.07 -0.05", "Pt -1.53 -3.02 0.04", "Pt 1.85 2.76 0.01", "Pt 1.97 -3.15 -0.04", "Pt 3.75 -0.18 -0.04"]}], "lowest_neutral_shapes_of_the_search": [{"method": "r²SCAN+rVV10, roughly, in the small cell", "above_the_lowest_eV": 0.0, "net_spin_μB": 0, "structure": "One Pt lies 1.56 Å along the normal and 0.26 Å sideways from a site of Pt, with 3 S at 2.21, 2.24 and 2.29 Å. From it, that site's other neighbours are 3 S at 3.36, 3.61 and 3.92 Å. One O lies 1.14 Å along the normal and 0.45 Å sideways from a site of Pt, with 2 S at 1.73 Å."}, {"method": "r²SCAN+rVV10, roughly, in the small cell", "above_the_lowest_eV": 0.35, "net_spin_μB": 0, "structure": "One Pt lies 1.23 Å along the normal and 0.59 Å sideways from a site of Pt, with 4 S at 2.24, 2.26, 2.30 and 2.41 Å and 1 Pt at 3.26 Å. From it, that site's other neighbours are 2 S at 3.74 and 3.98 Å. One O lies 0.86 Å along the normal and 1.00 Å sideways from a site of Pt, with 2 S at 1.65 and 1.82 Å. The sheet bends by 0.2 Å across the cell."}, {"method": "r²SCAN+rVV10, roughly, in the small cell", "above_the_lowest_eV": 0.78, "net_spin_μB": 0, "structure": "One Pt lies 1.65 Å along the normal and 0.29 Å sideways from a site of Pt, with 3 S at 2.17, 2.22 and 2.27 Å. From it, that site's other neighbours are 3 S at 3.59 and 3.96 (×2) Å. One O lies 0.90 Å along the normal and 0.96 Å sideways from a site of Pt, with 2 S at 1.65 and 1.77 Å. Around a taken site of Pt, S–S has closed from 3.22 to 2.78 Å."}], "the_same_neutral_atoms_as_another_defect": {"lower_by_eV": {"HSE06": 4.43, "r²SCAN+rVV10": 4.23}, "method": "HSE06", "net_spin_μB": 0, "structure": "One O lies 1.35 Å beyond the sheet's outer plane of atoms, in line with a site of S along the normal, with 1 S at 1.46 Å."}, "run_times": ["r²SCAN+rVV10 single point in our DFT code (36 atoms): 13 s on 4 vCPUs (AMD EPYC).", "r²SCAN+rVV10 rough relaxations of the search, up to eight in turn, in our DFT code, 23 runs (37 atoms): 50 to 1,323 s each on 4 vCPUs (AMD EPYC 9755).", "relaxations with a learned potential, and not DFT (37 atoms): 3 s on one shared H100.", "r²SCAN+rVV10 single point in our DFT code, 6 runs (75 to 76 atoms): 23 to 114 s each on 16 vCPUs (AMD EPYC, AMD EPYC 9755).", "r²SCAN+rVV10 relaxation in our DFT code, 14 runs (76 atoms): 69 to 388 s each on 16 vCPUs (AMD EPYC 9755).", "HSE06 single point in our DFT code (75 atoms): 15 s on one H200.", "HSE06 relaxation in our DFT code, 17 runs (76 atoms): 11 to 32 s each on one H100.", "r²SCAN+rVV10 search for a lower electronic state in our DFT code, 5 runs (76 atoms): 219 to 573 s each on 16 vCPUs (AMD EPYC 9755).", "HSE06 search for a lower electronic state in our DFT code, 6 runs (76 atoms): 27 to 44 s each on one H100.", "screened hybrid single point in our DFT code (75 atoms): 20 s on one H200.", "screened hybrid single point with a search for a lower electronic state in our DFT code, 4 runs (76 atoms): 35 to 69 s each on one H100.", "rev-vdW-DF2 single point in our DFT code (75 atoms): 38 s on 16 vCPUs (AMD EPYC).", "rev-vdW-DF2 relaxation with a search for a lower electronic state in our DFT code, 4 runs (76 atoms): 250 to 1,312 s each on 16 vCPUs (AMD EPYC 9755).", "r²SCAN+rVV10 spin–orbit single point in our DFT code (75 atoms): 12 s on one H200.", "r²SCAN+rVV10 spin–orbit single point with a search for a lower electronic state in our DFT code, 4 runs (76 atoms): 14 to 24 s each on one H100."]}